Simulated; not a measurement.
{"formula": "KYW2O8", "space_group": "C2/c", "property": "electric field gradients and quadrupole couplings", "method": {"name": "r²SCAN", "program": "dft", "known_error": "In our tests on 74 crystals, 83 quadrupole couplings of various elements lay typically 10% from the measured ones, and within 25% four times in five, though small ones can be far off."}, "notes": ["The gradients are for atoms at rest. Vzz is the tensor's principal value of largest size. A coupling is the size of eQVzz/h, for the isotope's tabulated quadrupole moment Q (Stone, IAEA, INDC(NDS)-0833, 2021). A site's number counts its element's sites in the structure's order.", "Spin–orbit coupling is left out, which can move the gradients at and beside W. In our tests it moved some heavy elements' by next to nothing, and Bi's in Bi₂Se₃ by over half.", "We haven't compared a gradient at W with measurement, so the known error doesn't cover it.", "The remaining notes are on the crystal's structure and ground state.", "In a wide-gap oxide of Ti, V, Nb, Ta, Mo or W, the gap in r²SCAN is typically 0 to 15% below the measured edge of absorption, by our tests."], "caution": "Some of these results are doubtful; see the notes after them.", "structure": {"cell": {"a": 10.662, "b": 10.365, "c": 7.551, "beta": 130.82}, "sites": [["K", "4e", 0, 0.2009, 0.25], ["Y", "4e", 0, 0.7722, 0.25], ["W", "8f", 0.1966, 0.5007, 0.736], ["O", "8f", 0.0236, 0.3919, 0.9707], ["O", "8f", 0.126, 0.0812, 0.6881], ["O", "8f", 0.1912, 0.4245, 0.4435], ["O", "8f", 0.2253, 0.1573, 0.126]], "relaxed_in": "r²SCAN", "starting_structure": "a calculated one from the Materials Project"}, "values": {"sites": {"K": {"Vzz_1e21_V_per_m2": 0.77, "asymmetry": 0.06, "Vzz_axis": "along c", "isotope": "39K", "quadrupole_coupling_size_MHz": 1.12, "highest_NQR_line_MHz": 0.559}, "Y": {"Vzz_1e21_V_per_m2": 6.81, "asymmetry": 0.15}, "W": {"Vzz_1e21_V_per_m2": 30.4, "asymmetry": 0.81}, "O1": {"Vzz_1e21_V_per_m2": -2.38, "asymmetry": 0.74, "isotope": "17O", "quadrupole_coupling_size_MHz": 1.48, "highest_NQR_line_MHz": 0.407}, "O2": {"Vzz_1e21_V_per_m2": -1.87, "asymmetry": 0.56, "isotope": "17O", "quadrupole_coupling_size_MHz": 1.15, "highest_NQR_line_MHz": 0.328}, "O3": {"Vzz_1e21_V_per_m2": 2.71, "asymmetry": 0.33, "isotope": "17O", "quadrupole_coupling_size_MHz": 1.68, "highest_NQR_line_MHz": 0.493}, "O4": {"Vzz_1e21_V_per_m2": -3.17, "asymmetry": 0.54, "isotope": "17O", "quadrupole_coupling_size_MHz": 1.96, "highest_NQR_line_MHz": 0.56}}}, "ground_state": {"method": "r²SCAN", "program": "dft", "energy_above_hull_meV_per_atom": 0, "magnetic_order": "none"}, "notes_on_the_results": {"notes": ["Where the asymmetry is near 1, Vzz's sign and axis say little.", "The remaining notes are on the crystal's structure and ground state.", "Learned potentials relaxed some other structures of this formula and put them higher, and DFT didn't calculate them, so one may still be lower."]}, "run_times": {"this_property": ["r²SCAN single point with electric field gradients (24 atoms, 5×5×5 k-mesh): 9 s on 16 vCPUs (AMD EPYC)."]}}